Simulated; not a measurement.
{"formula": "TeSeO", "space_group": "P2_1/m", "property": "dielectric response", "method": {"name": "r²SCAN perturbation theory for the field, and r²SCAN+rVV10 finite displacements for the vibrations, at 0 K", "program": "our DFT code", "known_error": "In our tests against measurements, in r²SCAN, electronic permittivities of main-group and closed-shell compounds were typically 4% too high (65 crystals)."}, "notes": ["The indices and the reflectance, at normal incidence, hold well below the gap and above the vibrations, and the polarisability is by Clausius and Mossotti's relation. A single permittivity is a mean over directions, and the single index and the reflectance follow from the mean electronic permittivity. The principal indices are listed lowest first, and the birefringence is their spread.", "Tensors have x along a and y in the plane of a and b, and a Born tensor is that of the atom at its site's listed position, with a row for each direction of the field.", "The listed frequencies are harmonic, at Γ and transverse, with each degenerate set given once, and a negative one is imaginary. Stability away from Γ wasn't calculated.", "The values leave out spin–orbit coupling.", "The remaining notes are on the crystal's structure and ground state.", "The gap in r²SCAN+rVV10 is typically 20 to 30% too narrow, by our tests."], "structure": {"cell": {"a": 4.264, "b": 3.704, "c": 7.868, "beta": 96.28}, "sites": [["Te", "2e", 0.0633, 0.25, 0.3232], ["Se", "2e", 0.2778, 0.25, 0.8499], ["O", "2e", 0.7828, 0.25, 0.4998]], "relaxed_in": "r²SCAN+rVV10", "starting_structure": "a calculated one from the Alexandria database"}, "values": {"static_permittivity": null, "electronic_permittivity": 9.84, "ionic_permittivity": null, "refractive_index": 3.14, "principal_refractive_indices": [2.371, 3.188, 3.705], "birefringence": 1.334, "reflectance_below_the_gap": 0.267, "electronic_polarisability_Å3_per_formula_unit": 11.0, "static_permittivity_tensor": null, "electronic_permittivity_tensor": [[6.74, 0, 1.96], [0, 13.7, 0], [1.96, 0, 9.04]], "born_charges_e": [{"site": "Te", "mean": 4.92, "tensor": [[2.24, 0, 1.09], [0, 7.51, 0], [-0.23, 0, 5.02]]}, {"site": "Se", "mean": -1.85, "tensor": [[-1.23, 0, -0.32], [0, -3.19, 0], [-0.62, 0, -1.13]]}, {"site": "O", "mean": -3.08, "tensor": [[-1.01, 0, -0.77], [0, -4.32, 0], [0.86, 0, -3.9]]}], "infrared_active_frequencies_cm-1": [-35, 98, 203, 224, 318, 608], "permittivity_that_each_adds": null, "other_optical_frequencies_cm-1": [-27, 58, 108, 162, 193, 251, 314, 402, 614], "highest_polar_longitudinal_frequency_cm-1": 676}, "ground_state": {"method": "r²SCAN+rVV10", "program": "our DFT code", "energy_above_hull_meV_per_atom": 82, "magnetic_order": "none"}, "repeats": [{"of": "the dielectric response", "report": ["Where the record gives no value, any figure that this repeat has for it isn't a value either.", "VASP calculated the response to a field from finite fields, and the vibrations at Γ from displacements in r²SCAN+rVV10, for the crystal as our DFT code relaxed it.", "Electronic permittivity ε∞, with the ions held: 13.78 along b, and from 5.69 to 10.30 in the plane of a and c, with a mean of 9.92. Well below the gap and above the vibrations, the mean gives a refractive index of 3.150, and the birefringence is 1.327.", "Born charges in e, as means over directions: Te +4.94 (principal values +2.17, +5.12 and +7.53), Se −1.86 (principal values −3.22, −1.66 and −0.70), O −3.08 (principal values −4.31, −3.93 and −1.00).", "The static permittivity is too unsure to count as a result. A vibration at Γ is imaginary, at 26i cm⁻¹, so in r²SCAN+rVV10 the crystal would distort, unless zero-point motion or heat holds it. The ions' response holds only at a minimum. Moving the atoms along the vibration at 26i cm⁻¹ would lower the space group to P-1. From the electrons and the real vibrations alone, the static permittivity would be 16.3 along b, and from 6.89 to 17.5 in the plane of a and c, with a mean of 13.6.", "Optical vibrations at Γ, without the longitudinal shift, in cm⁻¹: 26i, 14i*, 58, 98*, 108, 162, 194, 204*, 224*, 252, 315, 319*, 403, 606*, 613. Those marked * are infrared-active. The lowest one's kinetic energy is 89% Te, and the highest one's 95% O. With the field that a long polar wave brings, the highest frequency in any direction is 675 cm⁻¹, and that vibration's kinetic energy is 89% O and 11% Te.", "VASP's response to a field is on a fixed k-mesh, and unlike our DFT code's has no test of its own error. We set its finite fields up to 2.5 times as strong as those from which VASP warns of tunnelling.", "VASP gives no static permittivity. The ions' response is given only at a minimum."]}], "notes_on_the_results": {"notes": ["The static permittivity is too unsure to count as a result. A vibration at Γ is imaginary, at 35i cm⁻¹, so in r²SCAN+rVV10 the crystal would distort, unless zero-point motion or heat holds it. The ions' response holds only at a minimum. Moving the atoms along the vibration at 35i cm⁻¹ would lower the space group to P2_1. From the electrons and the real vibrations alone, the static permittivity would be 16.1 along b, and from 6.82 to 17.3 in the plane of a and c, with a mean of 13.4.", "The lowest optical vibration's kinetic energy is 43% O, 36% Te and 21% Se, and the highest one's 95% O.", "The structure's symmetry forbids piezoelectricity."]}, "run_times": {"this_property": ["Our DFT code, r²SCAN+rVV10 finite-difference Γ-point phonons with their ground state (6 atoms, 140 k-points): 37 s on 16 vCPUs (AMD EPYC).", "Our DFT code, r²SCAN DFPT permittivity and Born charges with their ground state (6 atoms, 140 k-points, 400-point k-mesh for the density and further k-points of its own for the field's response): 34 s on 16 vCPUs (AMD EPYC).", "Together these used 19 vCPU-minutes."]}}